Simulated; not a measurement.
{"series": "Guests making the same hops into vacancies of amorphous Ti₄₇N₃₃O₂₀, in which only the guest changes", "guest": "In", "host": "amorphous Ti₄₇N₃₃O₂₀", "what": "One In atom on a site of Ti, hopping into a vacancy of that site's element beside it. A real glass needn't diffuse by vacancies, which can close up, above all when it's warm.", "method": "Plane-wave PAW DFT in our DFT code, in neutral cells at the host's own lattice, with a Gaussian smearing of 0.1 eV and no vibrational terms. r²SCAN relaxed the atoms to about 0.025 eV/Å, and ran climbing-image elastic bands to 0.06, at the one k-point (¼, ¼, ¼) and without the program's default test that a top has only one unstable direction. Its energies are single points with a search for lower electronic states, on a shifted 2×2×2 mesh, with a smooth cutoff centred on 540 eV, and are extrapolated to no smearing. PBEsol and RPBE have the same structures, scaled to the host's volume in that functional, with no relaxation or search of their own, so a very low barrier can come out negative. They start from r²SCAN's state, or for a foreign guest from V to Ni afresh, with a moment on it.", "search": "The learned potential PET-MAD-S 1.6 tried 24 random vacancies, each with up to three of its nearest like atoms. 20 stayed open at both ends of a hop with a barrier, and each took its easiest such hop. r²SCAN ran 12 of them for the host's own atom, and these are among those that it confirmed. So they aren't a fair sample of all its sites, and probably favour that atom over a guest. A guest starts from that atom's band. The potential also relaxed three bowed paths for it, and r²SCAN ran the lowest that went another way, if that was about as low. Other neighbours' hops, and the vacancy's way back round the guest, weren't tried.", "definitions": "The substitution energy is that of exchanging a host atom for the guest, with both elements as reservoirs. It and the binding count from any lower state to which the host relaxed once its atom was put back (host_settled_by_eV). A vacancy's formation energy is against its own element too. The binding is positive where the guest makes the vacancy cheaper to form. The barrier is the path's top over its start. The activation over the host's own atom is the guest's barrier, less that atom's on the same hop and less the binding. An element's reference is its crystal, relaxed in each functional: body-centred tetragonal In; hexagonal close-packed Ti. A rate is (kT/h) exp(−barrier/kT), with that prefactor assumed, for a guest that is already at the start. It ignores the hop back, and so is no rate of diffusion. Neighbours lie within 0.45 Å of the sum of the two covalent radii. Charges and volumes are Bader's, and are null where the program warned of unstable basins at or beside the guest, and for Be, whose charges proved erratic. Moments are Hirshfeld's, and in a host that is otherwise no magnet a small one on the cell alone may be an artefact. atoms_near lists those within 3.6 Å of the guest, by their x, y and z from it in Å. band is at the one k-point, and gives each image's distance of the guest from its start in Å, and its energy in eV. Of the other bands, an unfinished one was usually stopped as too high, so its top is no saddle, and one to no well ends under 0.05 eV below its top. band's_warnings are the program's own codes. estimated_change_at_a_relaxed_volume_eV comes from the pressures and the bulk modulus, and isn't included in any value.", "lab_check": "This sort of host hasn't been checked. In metallic glasses, changes between guests in the main method's mean activation over the host's own atom missed those in measured activation energies of diffusion by 105% of their size.", "known_errors": "Sites differ, and one guest's barriers in one host scatter by a median 60% of their mean. A missed path leaves a barrier too high. Twice as many bowed paths from another seed moved 48 barriers by a mean of 0.000 eV (0.0% of their mean size). Going from the one k-point to the mesh moved 1309 barriers of voids and vacancies by a mean of 0.05 eV (5% of their mean size), and a 3×3×3 mesh then moved 16 voids' barriers by a mean of 0.02 eV (1% of their mean size). VASP's r²SCAN, on the same structures, differed from 23 barriers by a mean of 0.005 eV (0.5% of their mean size). The test of a top's order left 13 voids' barriers unchanged, 12 of them in metallic glasses. Three more, in trial cells of nitrides, gave no comparison, as the repeat found a lower start. No larger cell was tried.", "the_host": {"cells": "3 periodic cells with no surface, chosen from four or five for a low energy and no strong Bragg peak, though so small a cell can be partly ordered or demixed. Learned potentials quenched them from the melt (NEP89, under 1 GPa, at about 400 K/ps; PET-MAD-S 1.6 at about 700 K/ps), with springs to keep hot anions from pairing. The learned PET-MAD-S 1.6 annealed each briefly and kept whichever of 400 or more local disturbances, swaps of unlike atoms among them, lowered it, and r²SCAN relaxed it to about zero stress. Such a glass can still settle further, and a deposited film can be more porous, less pure or crystalline.", "atoms_in_a_cell": {"N": 40, "O": 24, "Ti": 56}, "in_r²SCAN_without_spin": {"density_g_cm3": 4.66, "one_cell's_rough_bulk_modulus_GPa": 180, "states_at_the_Fermi_level_per_eV_and_atom": 0.39, "mean_Bader_charges_e": {"N": -1.72, "O": -1.32, "Ti": 1.79}}}, "over_the_hops": {"on_Ti_sites": {"substitution_energy_eV": {"count": 4, "mean": {"r²SCAN": 5.21, "PBEsol": 5.28, "RPBE": 5.12}, "r²SCAN's_range": [4.54, 5.96], "r²SCAN's_standard_error": 0.3, "methods'_agreement_beyond_0.05_eV": {"on_each_member's_sign": {"agree": 4, "disagree": 0}, "on_each_pair's_order": {"agree": 6, "disagree": 0}}}, "binding_to_the_vacancy_eV": {"count": 2, "mean": {"r²SCAN": 0.35, "PBEsol": 0.25, "RPBE": 0.26}, "r²SCAN's_range": [0.1, 0.6], "r²SCAN's_standard_error": 0.25, "methods'_agreement_beyond_0.05_eV": {"on_each_member's_sign": {"agree": 1, "disagree": 1}, "on_each_pair's_order": {"agree": 1, "disagree": 0}}}, "barrier_eV": {"count": 2, "mean": {"r²SCAN": 0.24, "PBEsol": 0.3, "RPBE": 0.24}, "r²SCAN's_range": [0.22, 0.27], "r²SCAN's_standard_error": 0.02, "methods'_agreement_beyond_0.05_eV": {"on_each_member's_sign": {"agree": 2, "disagree": 0}, "on_each_pair's_order": {"agree": 0, "disagree": 0, "too_close_to_tell": 1}}}, "activation_over_the_host's_own_atom_eV": {"count": 2, "mean": {"r²SCAN": -1.04, "PBEsol": -1.04, "RPBE": -0.98}, "r²SCAN's_range": [-1.09, -0.99], "r²SCAN's_standard_error": 0.05, "methods'_agreement_beyond_0.05_eV": {"on_each_member's_sign": {"agree": 2, "disagree": 0}, "on_each_pair's_order": {"agree": 1, "disagree": 0}}}}}, "hops": [{"hop": 1, "cell": 1, "between_sites_of": "Ti", "barrier_eV": {"r²SCAN": 0.27, "PBEsol": 0.36, "RPBE": 0.23}, "end_over_start_eV": {"r²SCAN": -0.34, "PBEsol": -0.3, "RPBE": -0.31}, "substitution_energy_eV": {"r²SCAN": 4.54, "PBEsol": 4.58, "RPBE": 4.48}, "binding_to_the_vacancy_eV": {"r²SCAN": 0.1, "PBEsol": -0.07, "RPBE": 0.01}, "activation_over_the_host's_own_atom_eV": {"r²SCAN": -0.99, "PBEsol": -0.93, "RPBE": -0.93}, "barrier_of_the_host's_own_atom_eV": {"r²SCAN": 1.15, "PBEsol": 1.36, "RPBE": 1.15}, "vacancy's_formation_energy_with_no_guest_eV": {"r²SCAN": 2.46, "PBEsol": 2.42, "RPBE": 1.74}, "log10_of_the_hop's_rate_per_s": {"100 °C": {"r²SCAN": 9.3, "PBEsol": 8.0, "RPBE": 9.7, "spread": 1.7}, "400 °C": {"r²SCAN": 11.2, "PBEsol": 10.4, "RPBE": 11.4, "spread": 1.0}}, "in_r²SCAN": {"with_no_vacancy": {"distance_from_the_site_Å": 0.2, "neighbours": {"N": {"count": 3, "shortest_Å": 2.15, "mean_Å": 2.24}, "O": {"count": 2, "shortest_Å": 2.18, "mean_Å": 2.25}, "Ti": {"count": 9, "shortest_Å": 2.79, "mean_Å": 3.13}}, "charge_e": 1.31, "volume_Å³": 14.2, "moment_μB": 0.0, "cell's_moment_μB": 1.1}, "at_the_start": {"neighbours": {"N": {"count": 2, "shortest_Å": 2.27, "mean_Å": 2.28}, "O": {"count": 3, "shortest_Å": 2.07, "mean_Å": 2.19}, "Ti": {"count": 6, "shortest_Å": 2.93, "mean_Å": 3.2}}, "charge_e": 1.83, "volume_Å³": 12.4, "moment_μB": 0.0, "cell's_moment_μB": 0.9, "atoms_near": "O 1.14 -1.63 0.57; O -0.38 1.81 -0.94; N 0.25 -0.69 -2.14; N -2.09 -0.15 0.96; O 2.02 1.32 0.38; N 0.55 0.96 2.46; N -0.99 -2.46 -0.69; Ti -1.16 0.98 -2.51; Ti 0.97 -2.58 -1.44; Ti 0.97 2.69 1.24; Ti -1.51 1.39 2.51; Ti -0.08 -3.08 1.19; N -0.99 2.99 1.29; Ti 2.55 0.69 2.25; Ti -1.92 -1.42 2.53; Ti -2.76 -2.22 0.04"}, "at_the_top": {"neighbours": {"N": {"count": 1, "shortest_Å": 2.07, "mean_Å": 2.07}, "O": {"count": 3, "shortest_Å": 2.04, "mean_Å": 2.12}, "Ti": {"count": 5, "shortest_Å": 2.92, "mean_Å": 3.2}}, "charge_e": 1.77, "volume_Å³": 14.2, "moment_μB": 0.0, "cell's_moment_μB": 0.7, "atoms_near": "O 0.79 0.99 1.59; N -1.07 -1.39 -1.09; O -1.74 1.15 0.27; O 2.12 -0.55 -0.33; O -0.16 -2.10 1.58; Ti -2.59 0.38 -1.30; O 0.59 2.52 -1.57; Ti 2.80 0.66 1.28; Ti -0.44 -3.16 -0.29; O 2.33 -1.09 2.14; Ti -0.70 -1.28 -3.03; Ti -0.43 2.19 2.54; N 2.83 2.18 0.03"}, "moving_most_across_the_top": "the guest", "at_the_end": {"neighbours": {"N": {"count": 1, "shortest_Å": 2.36, "mean_Å": 2.36}, "O": {"count": 4, "shortest_Å": 2.16, "mean_Å": 2.28}, "Ti": {"count": 6, "shortest_Å": 2.8, "mean_Å": 3.1}}, "charge_e": 1.13, "volume_Å³": 16.3, "moment_μB": 0.0, "cell's_moment_μB": 0.0}, "jump_Å": 2.7, "neighbours_left_behind": 6, "other_atoms_that_moved_over_1_Å": [], "band": [[0.0, 0.0], [0.5, 0.13], [1.0, 0.18], [1.5, 0.09], [1.9, 0.29], [2.4], [2.6, -0.28], [2.7, -0.33]], "moved_with_spin": false, "rise_in_the_cell's_pressure_from_start_to_top_GPa": 0.25, "estimated_change_at_a_relaxed_volume_eV": {"barrier": -0.01}}}, {"hop": 2, "cell": 1, "between_sites_of": "Ti", "barrier_eV": {"r²SCAN": 0.22, "PBEsol": 0.24, "RPBE": 0.24}, "end_over_start_eV": {"r²SCAN": -1.14, "PBEsol": -1.1, "RPBE": -0.96}, "substitution_energy_eV": {"r²SCAN": 5.34, "PBEsol": 5.44, "RPBE": 5.27}, "binding_to_the_vacancy_eV": {"r²SCAN": 0.6, "PBEsol": 0.57, "RPBE": 0.51}, "activation_over_the_host's_own_atom_eV": {"r²SCAN": -1.09, "PBEsol": -1.14, "RPBE": -1.03}, "barrier_of_the_host's_own_atom_eV": {"r²SCAN": 0.71, "PBEsol": 0.8, "RPBE": 0.75}, "vacancy's_formation_energy_with_no_guest_eV": {"r²SCAN": 2.74, "PBEsol": 3.13, "RPBE": 2.19}, "log10_of_the_hop's_rate_per_s": {"100 °C": {"r²SCAN": 9.9, "PBEsol": 9.7, "RPBE": 9.7, "spread": 0.2}, "400 °C": {"r²SCAN": 11.5, "PBEsol": 11.4, "RPBE": 11.4, "spread": 0.1}}, "in_r²SCAN": {"with_no_vacancy": {"distance_from_the_site_Å": 0.2, "neighbours": {"N": {"count": 6, "shortest_Å": 2.2, "mean_Å": 2.32}, "Ti": {"count": 12, "shortest_Å": 2.63, "mean_Å": 3.1}}, "charge_e": 1.5, "volume_Å³": 11.9, "moment_μB": 0.0, "cell's_moment_μB": 1.5}, "at_the_start": {"neighbours": {"N": {"count": 5, "shortest_Å": 2.14, "mean_Å": 2.24}, "Ti": {"count": 7, "shortest_Å": 2.81, "mean_Å": 2.99}}, "charge_e": 1.58, "volume_Å³": 12.3, "moment_μB": 0.0, "cell's_moment_μB": 1.1, "atoms_near": "N -0.04 -2.00 -0.75; N 1.90 0.20 -1.08; N -1.79 0.17 -1.34; N -0.12 2.29 0.29; N -1.45 0.01 1.83; N 1.91 0.26 1.87; Ti -1.45 2.05 -1.27; Ti -2.17 -1.65 -0.75; Ti 0.24 0.00 2.88; Ti 1.54 2.15 -1.18; Ti 2.06 -1.97 -0.89; N 0.28 -2.06 2.31; Ti -1.53 2.04 1.93; Ti 3.30 0.22 0.30; Ti -0.05 -3.40 0.68; Ti 1.50 2.64 1.77; O -0.14 2.43 -2.55; Ti 2.19 -2.04 1.90; Ti -1.77 -1.85 2.46"}, "at_the_top": {"neighbours": {"N": {"count": 4, "shortest_Å": 2.08, "mean_Å": 2.16}, "O": {"count": 1, "shortest_Å": 2.44, "mean_Å": 2.44}, "Ti": {"count": 6, "shortest_Å": 2.73, "mean_Å": 3.06}}, "charge_e": 1.66, "volume_Å³": 12.9, "moment_μB": 0.0, "cell's_moment_μB": 1.2, "atoms_near": "N 2.02 -0.25 -0.40; N -0.14 -2.13 -0.02; N -1.99 0.03 -0.83; N -0.27 2.05 0.93; O 0.18 1.75 -1.69; Ti -1.52 2.06 -0.93; Ti -2.25 -1.77 0.00; Ti 1.98 -2.23 -0.13; Ti 1.42 2.62 -0.28; N -1.70 -0.19 2.51; N 1.81 0.05 2.55; Ti 3.22 -0.01 0.99; N 0.22 -1.73 -2.93; Ti 0.07 -0.17 3.45; Ti -1.64 1.82 2.46; Ti -0.26 -3.14 -1.70"}, "moving_most_across_the_top": "the guest", "at_the_end": {"neighbours": {"N": {"count": 4, "shortest_Å": 2.07, "mean_Å": 2.17}, "O": {"count": 1, "shortest_Å": 2.14, "mean_Å": 2.14}, "Ti": {"count": 6, "shortest_Å": 2.95, "mean_Å": 3.01}}, "charge_e": 1.67, "volume_Å³": 13.5, "moment_μB": 0.0, "cell's_moment_μB": 0.3}, "jump_Å": 2.24, "neighbours_left_behind": 5, "other_atoms_that_moved_over_1_Å": [], "band": [[0.0, 0.0], [0.0, 0.05], [0.1, 0.06], [0.3, 0.05], [0.7], [1.4, -0.13], [2.0, -0.86], [2.2, -1.11], [2.2, -1.19]], "moved_with_spin": false, "rise_in_the_cell's_pressure_from_start_to_top_GPa": -0.14, "estimated_change_at_a_relaxed_volume_eV": {"barrier": 0.01}}}, {"hop": 3, "cell": 2, "between_sites_of": "Ti", "no_barrier": "From both sites the guest relaxed to within 1 Å of one place, so it makes no hop between them.", "no_binding": "The guest's places with and without the vacancy are 1.3 Å apart, so the difference between two sites might count as binding.", "doubts": ["At the start, the guest lies over 1 Å from its place in the hop of the host's own atom."], "substitution_energy_eV": {"r²SCAN": 5.01, "PBEsol": 5.07, "RPBE": 4.9}, "barrier_of_the_host's_own_atom_eV": {"r²SCAN": 0.88, "PBEsol": 0.92, "RPBE": 0.84}, "vacancy's_formation_energy_with_no_guest_eV": {"r²SCAN": 2.26, "PBEsol": 2.71, "RPBE": 1.71}, "in_r²SCAN": {"with_no_vacancy": {"distance_from_the_site_Å": 0.4, "neighbours": {"N": {"count": 4, "shortest_Å": 2.16, "mean_Å": 2.26}, "O": {"count": 1, "shortest_Å": 2.28, "mean_Å": 2.28}, "Ti": {"count": 9, "shortest_Å": 2.68, "mean_Å": 3.01}}, "charge_e": 1.18, "volume_Å³": 14.2, "moment_μB": 0.0}, "at_the_start": {"neighbours": {"N": {"count": 4, "shortest_Å": 2.19, "mean_Å": 2.26}, "Ti": {"count": 7, "shortest_Å": 2.73, "mean_Å": 2.96}}, "charge_e": 0.86, "volume_Å³": 16.7, "moment_μB": 0.0, "atoms_near": "N 1.44 -1.55 -0.56; N 0.40 0.42 -2.11; N -0.95 -1.62 1.19; N 1.09 0.91 1.99; Ti -0.45 2.37 -1.28; Ti -2.42 -0.36 1.42; Ti -0.75 2.13 1.72; Ti 0.74 -2.65 0.86; Ti 0.27 -0.67 2.93; O 1.47 2.57 -0.95; N -3.15 -0.23 -0.30; Ti 1.30 -1.30 -2.60; Ti 1.93 2.44 1.00; O -1.81 2.89 0.23; O -1.66 -2.81 -1.33; Ti -1.03 0.46 -3.40"}}}, {"hop": 4, "cell": 3, "between_sites_of": "Ti", "no_barrier": "From both sites the guest relaxed to within 1 Å of one place, so it makes no hop between them.", "no_binding": "The guest's places with and without the vacancy are 2.4 Å apart, so the difference between two sites would count as binding.", "doubts": ["At the start, the guest lies over 1 Å from its place in the hop of the host's own atom."], "substitution_energy_eV": {"r²SCAN": 5.96, "PBEsol": 6.04, "RPBE": 5.84}, "barrier_of_the_host's_own_atom_eV": {"r²SCAN": 0.94, "PBEsol": 1.1, "RPBE": 1.04}, "vacancy's_formation_energy_with_no_guest_eV": {"r²SCAN": 1.98, "PBEsol": 2.32, "RPBE": 1.37}, "in_r²SCAN": {"with_no_vacancy": {"distance_from_the_site_Å": 0.2, "neighbours": {"N": {"count": 4, "shortest_Å": 2.12, "mean_Å": 2.24}, "Ti": {"count": 11, "shortest_Å": 2.62, "mean_Å": 3.02}}, "charge_e": 1.0, "volume_Å³": 13.5, "moment_μB": 0.0, "cell's_moment_μB": 0.2}, "at_the_start": {"neighbours": {"N": {"count": 2, "shortest_Å": 2.07, "mean_Å": 2.1}, "O": {"count": 3, "shortest_Å": 2.13, "mean_Å": 2.22}, "Ti": {"count": 5, "shortest_Å": 2.96, "mean_Å": 3.07}}, "charge_e": 1.76, "volume_Å³": 12.6, "moment_μB": 0.0, "cell's_moment_μB": 1.1, "atoms_near": "N 1.76 0.47 0.99; O -0.69 1.42 -1.42; N -1.89 0.48 0.87; O 1.37 -1.14 -1.36; O -0.95 -2.06 -0.24; Ti -2.12 -1.55 1.38; Ti -1.57 2.53 0.22; N 0.17 -1.33 2.69; N 0.23 2.87 1.07; Ti 2.03 -1.23 1.97; Ti 3.03 0.41 -0.53; O -1.17 -1.35 -2.56; Ti 0.13 -2.64 -1.80; Ti -1.66 0.48 -3.02; Ti 2.03 2.37 1.63; N 2.35 1.23 -2.36"}}}], "run_times": ["r²SCAN relaxations and elastic bands in our DFT code, for a hop into a vacancy, 4 runs (119 atoms): 23 to 35 s each on one H200.", "searches for lower electronic states, and single points in r²SCAN, PBEsol and RPBE, in our DFT code, 7 runs (119 to 120 atoms): 40 to 218 s each on one H200.", "a search for paths on the learned potential PET-MAD-S 1.6, 4 runs (119 atoms): 73 to 734 s each on 4 vCPUs (AMD EPYC).", "r²SCAN relaxations and elastic bands in our DFT code, for a hop into a vacancy, 4 runs (119 atoms): 16 to 29 s each on one H100.", "searches for lower electronic states, and single points in r²SCAN, PBEsol and RPBE, in our DFT code, 9 runs (119 to 120 atoms): 41 to 265 s each on one H100.", "r²SCAN relaxations in our DFT code, of a guest on the host's site, 4 runs (120 atoms): 314 to 897 s each on 8 vCPUs (Intel Xeon).", "r²SCAN relaxation of an element's crystal in our DFT code, 2 runs (1 to 2 atoms): 15 to 119 s each on 8 vCPUs (AMD EPYC, Intel Xeon).", "PBEsol relaxation of an element's crystal in our DFT code, 2 runs (1 to 2 atoms): 12 to 98 s each on 8 vCPUs (AMD EPYC, Intel Xeon).", "RPBE relaxation of an element's crystal in our DFT code, 2 runs (1 to 2 atoms): 12 to 97 s each on 8 vCPUs (AMD EPYC, Intel Xeon)."]}